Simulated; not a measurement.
{"what": "The least recoil energy that knocks MoCl off a surface, as in sputtering and in the ion step of plasma atomic layer etching", "surface": "bare Mo(110), then modified (added Cl: 6 in the cell, or 7.2 per nm²)", "kick": "It's given to the group MoCl, led by its Mo, with ligands that it shared with its neighbours, along the outward normal. All its atoms get the same velocity, whereas a real collision usually hits one. Of a recoil of the Mo alone, only 73% would be the motion of the group as a whole, so its threshold could be quite different.", "series": "Other records change the material, its ending, the modifier, its coverage, the kicked atoms or the angle.", "method": "Born–Oppenheimer molecular dynamics in plane-wave PAW DFT, with r²SCAN in VASP, a cutoff of 400 eV and no dipole correction. It has a shifted 2×2 mesh, Gaussian smearing of 0.2 eV, whose free energy it follows, and the PAW files Cl and Mo.", "search": "The kicked atoms are given one common velocity, and the rest start still, at 0 K. Velocity Verlet moves them on VASP's forces, with no thermostat and a time step that keeps each move under about 0.1 Å. As bonds stretch, the electrons are solved again from spin-polarised starts, and a lower state is taken. A trial near the threshold then goes back to about where that state became the lower. The energy that it still gains is added to the outward motion of the kicked atoms and their ligands. A trial ends once the leading atom has turned back, or has come clear, with whatever it carries, by 2.5 Å more than the covalent radii's sum and at least 4 Å, or by 0.8 Å less once it's over the whole slab and pulled by under 0.2 eV/Å. One that does neither in 1.6 ps or 700 steps, or that nears the slab's next image, counts as not leaving. One that is clear counts as leaving if it has energy to spare. That is its kinetic energy along the normal, less the binding that remains and the numerical drift of the total energy, of which a hot molecule, or one with atoms that weren't kicked, is charged only its rise's share. The binding comes from the slab and the fragment calculated apart, each neutral and as it stands. Kicks are tried until one that takes it off and one that doesn't lie within 6%. That assumes that a stronger kick never does less, which can fail where the atom runs into others or can take them with it. Where that seemed likely, a weaker kick was tried too.", "limits": "This is one site and one direction, and counts only the first flight. What leaves is taken to be neutral, and the electrons stay in their lowest state that was found. Their total spin is free to change, which a real flight may be too quick for, and would then cost more. There are no vibrations, which would spread the threshold, and no spin–orbit coupling, which would lower it for a heavy open-shell atom. It isn't the ion energy at which sputtering begins, since an ion passes on only part of its energy, and that has to be turned outwards.", "check_against_measurements": "Three thresholds in r²SCAN were checked against electron-beam damage. A threshold's largest part is the energy to free an atom, which was checked by 24 elements' cohesive energies, without zero-point or spin–orbit terms. In r²SCAN those are a mean of 0.36 eV (6%) off, and the differences between elements 0.51 eV (25%), of which 94% have the right sign. The three thresholds meet the marks that were set beforehand, but those differences miss theirs, of 20%, so a comparison between elemental solids is rough. Mo's own cohesive energy is 5.70 eV, 16.5% under the measured one (Kittel, 2005). Its bonds to other elements weren't checked.", "slab": "Mo₆₀Cl₆, over 84 Å². The slab was cut from the bulk crystal, with 5 atomic layers. The lowest 2 are held at the bulk's places. The modified layer is the lowest, in r²SCAN+rVV10 in our DFT code, of those that learned potentials proposed after 11,795 trial structures. A plasma leaves a layer that is less ordered, and often thicker. Its lattice is r²SCAN+rVV10's, from our DFT code. Its free atoms were relaxed in r²SCAN in VASP, to a largest force of 0.03 eV/Å.", "threshold_in_r²SCAN": {"eV": 10.1, "between_eV": [9.877, 10.42], "found": "as the middle of those two kicks, to within 2.7%", "the_Mo_leaves_just_above_it_as": "MoCl", "ratio_to_the_frozen_removal_energy": 1.24}, "the_kicked_atoms": {"about": "In r²SCAN, before the kick. Bonds are judged by distance, up to 1.25 times the covalent radii's sum, but none is counted between a compound's cations, and only one for an H on a non-metal. Bader's charges scatter by about 0.1 e between like atoms.", "kicked_mass_Da": 131.4, "depth_of_the_Mo_under_the_highest_atom_Å": 1.9, "bonds_to_the_rest_Å": {"Mo–Mo": [2.62, 2.62, 2.73, 2.74, 2.83, 2.83, 3.06, 3.17, 3.18, 3.18], "Mo–Cl": [2.67], "Cl–Mo": [2.47, 2.57]}, "bonds_within_the_group_Å": {"Mo–Cl": [2.68]}, "in_the_way": "Going straight, a kicked Mo would pass 1.90 Å from Cl 64. They're 2.67 Å apart at rest, and their covalent radii sum to 2.56. So it probably has to squeeze past, and the threshold may not be a measure of its bonds alone.", "Bader_charges_e": {"the_kicked_Mo": 0.24, "the_whole_group": -0.34, "mean_of_the_atoms_that_hold_it": {"Cl": -0.58, "Mo": 0.16}}}, "frozen_removal_energy": {"about": "The energy to take the kicked atoms far away with every atom frozen, theirs and the slab's, as single points on the r²SCAN structure. The slab and the free atoms are each neutral, and each the lowest that a few starting spins led to. The other methods start from r²SCAN's electronic states, and only rVV10 has long-range dispersion. Nothing relaxes, so it's more than a desorption energy.", "eV": {"r²SCAN": 8.16, "r²SCAN+rVV10": 8.76, "PBEsol": 9.85, "RPBE": 7.27}, "the_methods": "agree that it costs energy", "spread_eV": 2.58, "spread_%_of_r²SCAN's": 31.6, "moments_in_r²SCAN_μB": {"free MoCl": 5, "the slab that is left": 0.0}}, "trials_in_r²SCAN": [{"kick_eV": 9.877, "outcome": "the Mo turned back", "after_fs": 552, "steps_calculated": 141, "highest_rise_of_the_group's_centre_Å": 4.2, "gained_by_changes_of_spin_state_eV": 0.02, "drift_of_the_total_energy_%_of_the_kick": -0.1}, {"kick_eV": 10.42, "outcome": "MoCl leaves", "after_fs": 327, "steps_calculated": 91, "highest_rise_of_the_group's_centre_Å": 4.97, "kinetic_energy_along_the_normal_eV": 0.26, "binding_that_remains_eV": 0.12, "spare_eV": 0.14, "gained_by_changes_of_spin_state_eV": 0.02, "drift_of_the_total_energy_%_of_the_kick": 0.0}, {"kick_eV": 10.99, "outcome": "MoCl leaves", "after_fs": 284, "steps_calculated": 83, "highest_rise_of_the_group's_centre_Å": 5.28, "kinetic_energy_along_the_normal_eV": 0.74, "binding_that_remains_eV": 0.09, "spare_eV": 0.64, "gained_by_changes_of_spin_state_eV": 0.02, "drift_of_the_total_energy_%_of_the_kick": 0.1}, {"kick_eV": 11.72, "outcome": "MoCl leaves", "after_fs": 244, "steps_calculated": 77, "highest_rise_of_the_group's_centre_Å": 5.38, "kinetic_energy_along_the_normal_eV": 1.44, "binding_that_remains_eV": 0.08, "spare_eV": 1.35, "gained_by_changes_of_spin_state_eV": 0.02, "drift_of_the_total_energy_%_of_the_kick": 0.1}], "the_slowest_flight_that_left": {"about": "In r²SCAN, after the kick of 10.42 eV. The rise, the kinetic energy and the pull are along the normal, for the centre of mass of the kicked atoms with any ligands that hung on them, less any that have broken away. Their moment is that within the PAW spheres, which hold only part of it.", "columns": ["fs", "rise_Å", "kinetic_energy_eV", "the_cell's_potential_energy_eV", "pull_back_eV_per_Å", "moment_μB"], "rows": [[14.59, 0.56, 9.07, 1.32, 4.06, 0.0], [30.0, 1.08, 6.58, 3.19, 4.49, 1.66], [44.56, 1.5, 5.11, 3.79, 2.64, 2.65], [67.12, 2.07, 3.77, 5.25, 2.23, 3.23], [88.94, 2.55, 2.75, 6.34, 2.04, 3.54], [115.12, 3.03, 1.84, 7.37, 1.77, 3.83], [148.44, 3.51, 1.08, 8.06, 1.35, 3.96], [197.56, 4.03, 0.57, 8.12, 0.63, 3.93], [255.61, 4.5, 0.35, 8.41, 0.32, 4.05]], "hardest_pull_eV_per_Å": 5.34, "at_a_rise_of_Å": 0.91, "as_MoCl_comes_clear": {"angle_from_the_normal_deg": 48, "kinetic_energy_of_its_sideways_motion_eV": 0.32, "kinetic_energy_of_its_rotation_and_vibration_eV": 0.44, "kinetic_energy_of_the_slab_eV": 1.42, "largest_move_of_an_atom_of_the_slab_Å": 0.48}}, "tests_of_the_method": {"The frozen removal energy in r²SCAN on a shifted 4×4 mesh": {"eV": 8.16, "difference_eV": 0.0, "difference_%": 0.0}}, "structure": {"about": "In Å, with atoms counted from 0.", "cell": [[10.428, 0.0, 0.0], [-3.792, 8.044, 0.0], [0.0, 0.0, 24.8]], "symbols": ["Mo", "Mo", "Mo", "Mo", "Mo", "Mo", "Mo", "Mo", "Mo", "Mo", "Mo", "Mo", "Mo", "Mo", "Mo", "Mo", "Mo", "Mo", "Mo", "Mo", "Mo", "Mo", "Mo", "Mo", "Mo", "Mo", "Mo", "Mo", "Mo", "Mo", "Mo", "Mo", "Mo", "Mo", "Mo", "Mo", "Mo", "Mo", "Mo", "Mo", "Mo", "Mo", "Cl", "Cl", "Cl", "Mo", "Mo", "Mo", "Mo", "Mo", "Mo", "Mo", "Mo", "Mo", "Mo", "Mo", "Mo", "Mo", "Mo", "Mo", "Mo", "Mo", "Mo", "Cl", "Cl", "Cl"], "positions": [[-0.474, 4.692, 2.0], [0.0, 7.373, 2.0], [1.422, 0.67, 2.0], [1.896, 3.352, 2.0], [2.37, 6.033, 2.0], [4.266, 2.011, 2.0], [4.74, 4.692, 2.0], [5.214, 7.373, 2.0], [6.636, 0.67, 2.0], [7.11, 3.352, 2.0], [-2.844, 6.033, 2.0], [-0.948, 2.011, 2.0], [0.948, 5.362, 4.223], [5.214, 0.0, 4.223], [2.844, 1.341, 4.223], [3.318, 4.022, 4.223], [3.792, 6.703, 4.223], [5.688, 2.681, 4.223], [6.162, 5.362, 4.223], [0.0, 0.0, 4.223], [8.058, 1.341, 4.223], [-1.896, 4.022, 4.223], [-1.422, 6.703, 4.223], [0.474, 2.681, 4.223], [2.369, 6.031, 6.431], [6.635, 0.676, 6.459], [5.216, 7.376, 6.436], [-2.843, 6.023, 6.468], [1.423, 0.671, 6.439], [-0.002, 7.378, 6.456], [3.798, 6.701, 8.696], [8.054, 1.345, 8.674], [0.006, -0.009, 8.72], [-1.428, 6.708, 8.678], [2.843, 1.335, 8.694], [5.225, -0.027, 8.644], [5.2, 7.411, 10.783], [-0.906, 1.93, 10.908], [1.401, 0.707, 10.774], [0.03, 7.381, 10.899], [4.291, 1.963, 10.75], [6.61, 0.649, 10.894], [3.708, 3.193, 12.812], [-1.694, 7.493, 12.791], [-2.802, 2.053, 12.793], [4.265, 2.009, 6.431], [8.531, -3.346, 6.459], [7.112, 3.354, 6.436], [-0.947, 2.001, 6.468], [3.319, -3.351, 6.439], [1.894, 3.356, 6.456], [5.694, 2.68, 8.696], [9.95, -2.676, 8.674], [1.902, -4.031, 8.72], [0.468, 2.686, 8.678], [4.739, -2.686, 8.694], [7.121, -4.048, 8.644], [7.096, 3.389, 10.782], [0.99, -2.092, 10.908], [3.297, -3.315, 10.774], [1.926, 3.359, 10.899], [6.187, -2.059, 10.75], [8.506, -3.373, 10.894], [5.604, -0.829, 12.812], [0.202, 3.471, 12.791], [-0.906, -1.969, 12.793]], "held_atoms": [0, 1, 2, 3, 4, 5, 6, 7, 8, 9, 10, 11, 12, 13, 14, 15, 16, 17, 18, 19, 20, 21, 22, 23], "kicked_atoms": [37, 44], "direction_of_the_kick": [0, 0, 1], "moves_of_over_0.2_Å_by_the_end_of_the_trial_at_10.42_eV": {"Mo 37": [-2.88, -0.23, 5.38], "Cl 42": [0.47, 0.0, 0.1], "Cl 44": [1.51, -0.5, 3.86], "Cl 63": [0.27, 0.17, 0.01]}}, "run_times": ["r²SCAN relaxation in VASP (66 atoms): 1,175 s on 32 vCPUs (Intel Xeon).", "single point in VASP (r²SCAN), 7 runs (64 to 66 atoms): 279 to 1,195 s each on 32 vCPUs (AMD EPYC, Intel Xeon).", "single points of a free atom or molecule in VASP, in several spin states (r²SCAN), 4 runs (2 atoms): 335 to 515 s each on 16 vCPUs (AMD EPYC, Intel Xeon).", "a leg of a r²SCAN trajectory in VASP, 16 runs (66 atoms): 2,580 to 9,320 s each on 32 vCPUs (AMD EPYC, Intel Xeon).", "single points in VASP (r²SCAN, r²SCAN+rVV10, PBEsol, RPBE), 2 runs (64 to 66 atoms): 315 to 370 s each on 32 vCPUs (AMD EPYC, Intel Xeon).", "single points of a free atom or molecule in VASP, in several spin states (r²SCAN, r²SCAN+rVV10, PBEsol, RPBE) (2 atoms): 316 s on 16 vCPUs (AMD EPYC).", "r²SCAN single point in VASP, with Bader's charges by critic2 (66 atoms): 312 s on 32 vCPUs (Intel Xeon)."]}